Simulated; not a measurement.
{"formula": "MgSi23", "space_group": "Pm-3n", "property": "electric field gradients and quadrupole couplings", "method": {"name": "r²SCAN", "program": "dft", "known_error": "In our tests on 74 crystals, 83 quadrupole couplings of various elements lay typically 10% from the measured ones, and within 25% four times in five, though small ones can be far off."}, "notes": ["The gradients are for atoms at rest. Vzz is the tensor's principal value of largest size. A site's number counts its element's sites in the structure's order."], "caution": "The crystal's structure or ground state is in some doubt; see the notes after the results.", "values": {"sites": {"Mg": {"Vzz_1e21_V_per_m2": 0.0}, "Si1": {"Vzz_1e21_V_per_m2": 0.12, "asymmetry": 0.0, "Vzz_axis": "along ⟨100⟩"}, "Si2": {"Vzz_1e21_V_per_m2": -0.05, "asymmetry": 0.0, "Vzz_axis": "along ⟨111⟩ (towards a neighbouring Si)"}, "Si3": {"Vzz_1e21_V_per_m2": 0.75, "asymmetry": 0.39, "Vzz_axis": "at 52° to its shortest bond (to Si)"}}}, "structure": {"cell": {"a": 10.193}, "sites": [["Mg", "2a", 0, 0, 0], ["Si", "6c", 0.25, 0, 0.5], ["Si", "16i", 0.183, 0.183, 0.183], ["Si", "24k", 0, 0.3079, 0.117]], "relaxed_in": "r²SCAN", "starting_structure": "a calculated one from the Alexandria database"}, "ground_state": {"method": "r²SCAN", "program": "dft", "energy_above_hull_meV_per_atom": 128, "magnetic_order": "none"}, "notes_on_the_results": {"notes": ["At Si1, a coarser mesh of k-points changes the gradient by 23%.", "By Löwdin's projections, Si1's p orbital along the axis of Vzz holds 0.95 electrons, and the two across it 0.91 each on average; Si2's p orbital along the axis of Vzz holds 0.98 electrons, and the two across it 0.92 each on average; Si3's p orbital along the axis of Vzz holds 0.93 electrons, and the two across it 0.94 each on average. These counts move charge from anions to cations, so they compare only between sites with like neighbours, and to about 0.03 electron. In our tests an imbalance of under 0.2 electron followed the gradient poorly.", "The remaining notes are on the crystal's structure and ground state.", "The ground state's bands, in r²SCAN, touch or overlap only slightly, and that functional can close a real gap."]}, "run_times": {"this_property": ["r²SCAN single point with electric field gradients, 2 runs (48 atoms): 9 s (5×5×5 k-mesh) and 9 s (54 k-points) on 16 vCPUs (AMD EPYC).", "r²SCAN single point (48 atoms, 5×5×5 k-mesh): 20 s on 16 vCPUs (AMD EPYC).", "Together these used 10 vCPU-minutes."]}}